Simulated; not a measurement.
{"subject": "A step of wet etching: the Si–O bond of SiH₃–OSiH₃, attacked in water by H₃O⁺ (hydrolysis), with 3 further water molecules", "context": "The cluster is a free molecule that stands for one site of hydrogen silsesquioxane, with no lattice to hold it. The etchant is met in acid baths. Clusters and etchants are crossed systematically, so this needn't be a workable etch, and one step's rate isn't a film's etch rate.", "cluster_smiles": "[SiH3][O:2][SiH3:1]", "etchant_smiles": "[OH3+:3]", "numbered_atoms": "1 is the centre, 2 leaves it, and 3 or an atom like it attacks. Protons on N, O, S and halogens are free to move, so the names are of the starting forms.", "total_charge": 1, "method": {"search": "A learned potential (OrbMol-v2), with a correction for the solvent that we fitted to DFT, searched at random for the complexes, intermediates and saddles, with protons passing directly or by way of the other molecules. It kept only paths on which the named etchant breaks the named bond, though a water may bind the centre too, and which leave the cluster's other bonds whole. So an attack by another of the molecules, on another bond or on a capping group may be faster. Most of that search ran on a quicker network that we taught to copy the potential, which then refined the lowest. All structures are closed shells, so no path by way of radicals, or of the solid's own electrons and holes, was searched.", "structures_and_vibrations": "B3LYP-D4 in PySCF, in a C-PCM continuum of water with SMD's radii (but at least 2 Å for metals), then converged the lowest candidates, followed each saddle downhill to both its ends by relaxations in short steps, and gave the vibrations, by differences of its forces. Its basis is def2-SVP on H to F, and def2-TZVP on heavier atoms without the main groups' f functions, with diffuse functions on N, chalcogens and halogens. Every structure, vibration and energy here is from DFT or beyond. ", "energies": "Final energies are single points by PySCF, in the def2-TZVPD basis with density fitting, in SMD's continuum of water at 25 °C, with SMD18's radii for Br and I and at least 2 Å for each metal. Elements past Kr have def2's scalar-relativistic core potentials, and there is no other relativity, no spin–orbit coupling and no counterpoise correction. The second continuum is C-PCM, with 1.2 times the van der Waals radii (1.32 Å for H, and at least 2.4 Å for metals) and no surface tensions. The values in a vacuum are on the same structures. There most ions with two or more negative charges don't bind their last electrons, which only the basis holds in. CCSD(T) is a composite estimate of its basis limit in a vacuum, with ωB97M-V's solvation energy added: Hartree–Fock in quadruple zeta, MP2's correlation extrapolated from triple and quadruple zeta (both by PySCF), and Psi4's DLPNO-CCSD(T) less its local MP2 in triple zeta, with its normal cut-offs, but for a tight one on pairs and looser ones on triples. The bases are jun-cc-pV(n+d)Z for H, B to F and Al to Cl, cc-pwCVnZ for the d block, and aug-cc-pwCVnZ less its highest diffuse shell for the heavier p block, with core potentials from Cu on. The d block's outer cores and the heavier p block's d shells are correlated, and other cores are frozen. On 14 small reactions of ours, the local approximation was 0.014 eV (0.6% of their mean size) from canonical CCSD(T) on average, and at most 0.04 eV (3%), and bound every complex a little too weakly.", "charges_and_bond_orders": "Charges, Wiberg's bond orders (both in intrinsic atomic orbitals) and frontier levels are ωB97M-V's in SMD. Atoms are numbered by their lines in that point's own structure, and angles are in degrees.", "free_energies": "A free energy adds to each method's energy the zero-point and thermal terms of a rigid rotor and harmonic oscillator, with Grimme's free-rotor entropy for soft modes, at 1 mol/L. Each state is the lowest arrangement that was found for it, with no symmetry number or entropy of conformers, so values are for one bond. Changes of conformer and of hydrogen bonds, the moves of protons away from an intermediate's centre or within the reactants' and products' complexes, and a metal's uptake of water are all taken to be fast.", "barriers_and_rates": "The barrier is the largest rise in free energy along the path, from the separate reactants, their complex, or any intermediate that is reached before that rise's top. B3LYP-D4, with estimated thermal terms, judges which minima off the path are so reached. But where such a minimum seemed deep enough to raise the barrier, and its way in lay within about 30 kJ/mol of that top, ωB97M-V at 25 °C settles it for all methods. Every method's barrier is along the path that is lowest by ωB97M-V, which needn't be its own lowest. Rates are Eyring's, with no tunnelling or recrossing. The continuum is that of pure water at 25 °C at every temperature, which is a rough stand-in for a hot or concentrated bath, and its own entropy is counted in the energy. Bringing molecules together costs a gas's entropy here, so a barrier from the separate reactants probably grows too fast with temperature, by roughly 15 kJ/mol in 100 K, and these rates give no reliable activation energy."}, "known_errors": "These calculations missed their check against measurements, in every method. On 31 measured rates of molecules in water, ωB97M-V's barriers are 13 kJ/mol (17%) off on average, which is over a hundredfold in rate. It orders 49 of 53 clearly different pairs of molecules' rates rightly, but its differences are about as far off as the measured ones are large. Against 19 etch rates of Si, Ge and their compounds, each taken as one site's barrier, it's 27 kJ/mol (30%) off, and orders only 16 of 21 clear pairs rightly, so it doesn't predict selectivities. Its 22 activation energies are 30 kJ/mol (51%) too low on average. No molecule tested an oxidation, fluoride's attack on Si, or any bond of Si or Ge but Si–O, and nothing tested HfO₂, ZrO₂, a low-k film or any III–V compound but AlN. For Si–O bonds, ωB97M-V's barriers are 13 kJ/mol (19%) too high on average for four methylsiloxanes with H₃O⁺ and OH⁻, but 30 (30%) too low against six etch rates of silica. H₃O⁺ has to stay beside the bond, and one of its own few waters attacks, so its barrier is probably higher than in a bath. Water's own path also runs in such a bath, so a barrier above water's doesn't mean that this etchant slows the step. In our own tests, three new searches in place of the one, with an earlier and less thorough way of following them up, moved 102 barriers by 4 kJ/mol (6%) on average, 13 of them by over 10, and by at most 26. Converging and vibrating the structures again in a triple-zeta basis on every atom moved 21 smaller cases' barriers by 1.2 kJ/mol (1.4%) on average, and by at most 4. The forces leave out the grid's response. Adding it, on a finer grid, moved 34 structures' free energies by 0.3 kJ/mol on average (0.4% of a typical barrier), and by at most 3.", "separate_reactants": {"about": "The zero of every level is the cluster alone at 1 mol/L, and the etchant together with its waters at 1 mol/L, each in the continuum.", "cluster": {"centre": "Si3", "centre's_charge": 1.05, "centre's_neighbours": [{"atoms": "Si3–O2", "group": "O(Si), which leaves", "length_ang": 1.645, "bond_order": 0.73, "charge": -1.02, "hydrogen_bonds_accepted": 0}, {"atoms": "Si3–H7", "group": "H", "length_ang": 1.48, "bond_order": 0.92, "charge": -0.17, "angle_from_the_leaving_atom": 108}, {"atoms": "Si3–H8", "group": "H", "length_ang": 1.483, "bond_order": 0.91, "charge": -0.18, "angle_from_the_leaving_atom": 110}, {"atoms": "Si3–H9", "group": "H", "length_ang": 1.483, "bond_order": 0.91, "charge": -0.18, "angle_from_the_leaving_atom": 110}], "highest_filled_eV": -10.886, "lowest_empty_eV": 0.977, "imaginary_modes_counted_as_real_per_cm": ["21i"]}, "etchant_with_its_waters": {"molecules": "H₃O⁺ + 3 H₂O", "highest_filled_eV": -12.24, "imaginary_modes_counted_as_real_per_cm": ["30i"]}}, "mechanism": "associative: the centre takes a new group, and the bond breaks afterwards", "lowest_path_found": [{"point": "the reactants' complex", "molecules": "Si₂H₆O + H₃O⁺ + 3 H₂O", "free_energy_at_25_C_kJ_per_mol": {"ωB97M-V": 37.9, "PBE0-D3(BJ)": 34.1, "r²SCAN-D4": 36.2, "LC-ωPBE-D3(BJ)": 36.6, "CCSD(T)": 39.0, "ωB97M-V in C-PCM": 43.0}, "energy_without_thermal_terms_by_ωB97M-V_kJ_per_mol": -19.1, "centre": "Si3", "centre's_charge": 1.02, "centre's_neighbours": [{"atoms": "Si3–O2", "group": "O(Si), which leaves", "length_ang": 1.663, "bond_order": 0.71, "charge": -1.01, "hydrogen_bonds_accepted": 1}, {"atoms": "Si3–H11", "group": "H", "length_ang": 1.481, "bond_order": 0.92, "charge": -0.17, "angle_from_the_leaving_atom": 110}, {"atoms": "Si3–H12", "group": "H", "length_ang": 1.481, "bond_order": 0.92, "charge": -0.17, "angle_from_the_leaving_atom": 109}, {"atoms": "Si3–H13", "group": "H", "length_ang": 1.479, "bond_order": 0.93, "charge": -0.16, "angle_from_the_leaving_atom": 107}], "imaginary_modes_counted_as_real_per_cm": ["35i"]}, {"point": "held point 1", "what": "No lower saddle was found for this part, in which Si3–O5 forms. In its place this is the structure relaxed with Si3–O5 held apart, from which DFT falls to the bonded side when it's let go.", "force_left_on_that_bond_eV_per_ang": 0.03, "free_energy_at_25_C_kJ_per_mol": {"ωB97M-V": 70.2, "PBE0-D3(BJ)": 70.1, "r²SCAN-D4": 71.3, "LC-ωPBE-D3(BJ)": 71.3, "CCSD(T)": 70.5, "ωB97M-V in C-PCM": 82.3}, "energy_without_thermal_terms_by_ωB97M-V_kJ_per_mol": 15.7, "note": "By ωB97M-V, with the thermal terms, it lies under a neighbouring minimum, and so is no barrier from that side.", "centre": "Si3", "centre's_charge": 1.0, "centre's_neighbours": [{"atoms": "Si3–O2", "group": "O(Si), which leaves", "length_ang": 1.685, "bond_order": 0.68, "charge": -0.99, "hydrogen_bonds_accepted": 1}, {"atoms": "Si3–O5", "group": "OH₂", "length_ang": 3.369, "bond_order": 0.03, "charge": -0.83, "hydrogen_bonds_accepted": 0, "angle_from_the_leaving_atom": 161}, {"atoms": "Si3–H11", "group": "H", "length_ang": 1.473, "bond_order": 0.94, "charge": -0.15, "angle_from_the_leaving_atom": 105}, {"atoms": "Si3–H12", "group": "H", "length_ang": 1.48, "bond_order": 0.92, "charge": -0.16, "angle_from_the_leaving_atom": 109}, {"atoms": "Si3–H13", "group": "H", "length_ang": 1.477, "bond_order": 0.92, "charge": -0.17, "angle_from_the_leaving_atom": 108}], "other_imaginary_modes_counted_as_real_per_cm": ["33i"]}, {"point": "intermediate 1", "what": "an adduct", "molecules": "Si₂H₈O₂ + H₃O⁺ + 2 H₂O", "free_energy_at_25_C_kJ_per_mol": {"ωB97M-V": 71.2, "PBE0-D3(BJ)": 71.5, "r²SCAN-D4": 71.6, "LC-ωPBE-D3(BJ)": 73.8, "CCSD(T)": 74.7, "ωB97M-V in C-PCM": 77.8}, "energy_without_thermal_terms_by_ωB97M-V_kJ_per_mol": 7.2, "centre": "Si3", "centre's_charge": 0.97, "centre's_neighbours": [{"atoms": "Si3–O2", "group": "O(Si), which leaves", "length_ang": 1.732, "bond_order": 0.59, "charge": -0.99, "hydrogen_bonds_accepted": 1}, {"atoms": "Si3–O5", "group": "OH₂", "length_ang": 2.414, "bond_order": 0.18, "charge": -0.76, "hydrogen_bonds_accepted": 0, "angle_from_the_leaving_atom": 175}, {"atoms": "Si3–H11", "group": "H", "length_ang": 1.474, "bond_order": 0.92, "charge": -0.17, "angle_from_the_leaving_atom": 101}, {"atoms": "Si3–H12", "group": "H", "length_ang": 1.472, "bond_order": 0.93, "charge": -0.16, "angle_from_the_leaving_atom": 100}, {"atoms": "Si3–H13", "group": "H", "length_ang": 1.476, "bond_order": 0.93, "charge": -0.16, "angle_from_the_leaving_atom": 103}], "imaginary_modes_counted_as_real_per_cm": ["49i"]}, {"point": "saddle 1", "what": "Between the two ends of its descents, H21 moves from O7 to O2.", "unstable_mode_per_cm": "494i", "that_mode_mostly_changes": ["O7–H21", "O2–H21"], "free_energy_at_25_C_kJ_per_mol": {"ωB97M-V": 72.2, "PBE0-D3(BJ)": 69.4, "r²SCAN-D4": 69.0, "LC-ωPBE-D3(BJ)": 71.8, "CCSD(T)": 77.5, "ωB97M-V in C-PCM": 70.6}, "energy_without_thermal_terms_by_ωB97M-V_kJ_per_mol": 9.5, "centre": "Si3", "centre's_charge": 0.97, "centre's_neighbours": [{"atoms": "Si3–O2", "group": "OH(Si), which leaves", "length_ang": 1.848, "bond_order": 0.45, "charge": -0.91, "hydrogen_bonds_accepted": 0}, {"atoms": "Si3–O5", "group": "OH₂", "length_ang": 2.038, "bond_order": 0.33, "charge": -0.71, "hydrogen_bonds_accepted": 0, "angle_from_the_leaving_atom": 176}, {"atoms": "Si3–H11", "group": "H", "length_ang": 1.474, "bond_order": 0.92, "charge": -0.18, "angle_from_the_leaving_atom": 94}, {"atoms": "Si3–H12", "group": "H", "length_ang": 1.471, "bond_order": 0.92, "charge": -0.17, "angle_from_the_leaving_atom": 92}, {"atoms": "Si3–H13", "group": "H", "length_ang": 1.474, "bond_order": 0.92, "charge": -0.16, "angle_from_the_leaving_atom": 95}], "other_changing_bonds": [{"atoms": "O2–H21", "length_ang": 1.181, "bond_order": 0.44}, {"atoms": "O7–H21", "length_ang": 1.239, "bond_order": 0.39}]}, {"point": "intermediate 2", "what": "an adduct", "molecules": "Si₂H₉O₂⁺ + 3 H₂O", "free_energy_at_25_C_kJ_per_mol": {"ωB97M-V": 69.2, "PBE0-D3(BJ)": 68.5, "r²SCAN-D4": 70.0, "LC-ωPBE-D3(BJ)": 69.6, "CCSD(T)": 73.2, "ωB97M-V in C-PCM": 65.0}, "energy_without_thermal_terms_by_ωB97M-V_kJ_per_mol": 7.7, "centre": "Si3", "centre's_charge": 0.97, "centre's_neighbours": [{"atoms": "Si3–O2", "group": "OH(Si), which leaves", "length_ang": 1.895, "bond_order": 0.41, "charge": -0.86, "hydrogen_bonds_accepted": 0}, {"atoms": "Si3–O5", "group": "OH₂", "length_ang": 1.987, "bond_order": 0.36, "charge": -0.7, "hydrogen_bonds_accepted": 0, "angle_from_the_leaving_atom": 176}, {"atoms": "Si3–H11", "group": "H", "length_ang": 1.47, "bond_order": 0.92, "charge": -0.16, "angle_from_the_leaving_atom": 91}, {"atoms": "Si3–H12", "group": "H", "length_ang": 1.473, "bond_order": 0.92, "charge": -0.15, "angle_from_the_leaving_atom": 92}, {"atoms": "Si3–H13", "group": "H", "length_ang": 1.473, "bond_order": 0.92, "charge": -0.17, "angle_from_the_leaving_atom": 92}]}, {"point": "saddle 2", "what": "Between the two ends of its descents, Si3–O2 breaks and H21 moves from O7 to O5.", "unstable_mode_per_cm": "576i", "that_mode_mostly_changes": ["O7–H21", "O5–H21"], "free_energy_at_25_C_kJ_per_mol": {"ωB97M-V": 71.7, "PBE0-D3(BJ)": 69.1, "r²SCAN-D4": 69.1, "LC-ωPBE-D3(BJ)": 71.6, "CCSD(T)": 78.3, "ωB97M-V in C-PCM": 69.3}, "energy_without_thermal_terms_by_ωB97M-V_kJ_per_mol": 16.1, "centre": "Si3", "centre's_charge": 0.98, "centre's_neighbours": [{"atoms": "Si3–O2", "group": "OH(Si), which leaves", "length_ang": 2.214, "bond_order": 0.24, "charge": -0.86, "hydrogen_bonds_accepted": 0}, {"atoms": "Si3–O7", "group": "OH", "length_ang": 1.789, "bond_order": 0.53, "charge": -0.78, "hydrogen_bonds_accepted": 1, "angle_from_the_leaving_atom": 173}, {"atoms": "Si3–H11", "group": "H", "length_ang": 1.468, "bond_order": 0.93, "charge": -0.16, "angle_from_the_leaving_atom": 80}, {"atoms": "Si3–H12", "group": "H", "length_ang": 1.472, "bond_order": 0.93, "charge": -0.15, "angle_from_the_leaving_atom": 85}, {"atoms": "Si3–H13", "group": "H", "length_ang": 1.473, "bond_order": 0.92, "charge": -0.18, "angle_from_the_leaving_atom": 82}], "other_changing_bonds": [{"atoms": "O5–H21", "length_ang": 1.204, "bond_order": 0.42}, {"atoms": "O7–H21", "length_ang": 1.215, "bond_order": 0.41}], "other_imaginary_modes_counted_as_real_per_cm": ["17i"]}, {"point": "the products' complex", "molecules": "2 SiH₄O + H₃O⁺ + 2 H₂O", "energy_without_thermal_terms_by_ωB97M-V_kJ_per_mol": -3.1, "centre": "Si3", "centre's_charge": 1.04, "centre's_neighbours": [{"atoms": "Si3–O2", "group": "OH(Si), which leaves", "length_ang": 3.763, "bond_order": 0, "charge": -0.89, "hydrogen_bonds_accepted": 1}, {"atoms": "Si3–O6", "group": "OH", "length_ang": 1.666, "bond_order": 0.73, "charge": -0.87, "hydrogen_bonds_accepted": 1}, {"atoms": "Si3–H11", "group": "H", "length_ang": 1.479, "bond_order": 0.94, "charge": -0.16}, {"atoms": "Si3–H12", "group": "H", "length_ang": 1.483, "bond_order": 0.91, "charge": -0.18}, {"atoms": "Si3–H13", "group": "H", "length_ang": 1.483, "bond_order": 0.91, "charge": -0.18}], "imaginary_modes_counted_as_real_per_cm": ["15i"]}], "barrier": {"range_over_the_methods_kJ_per_mol": 10.8, "that_range_as_percent_of_ωB97M-V's_barrier": 15, "by_ωB97M-V_it_runs": "from the separate reactants to saddle 1", "its_parts_by_ωB97M-V_kJ_per_mol": {"energy_in_a_vacuum": -7.9, "the_continuum": 17.4, "zero_point_energy": 7.6, "thermal_enthalpy": -4.6, "minus_T_times_entropy": 59.7}, "the_same_rise_by_the_structures'_B3LYP-D4_kJ_per_mol": 78.8}, "rates": [{"celsius": 25, "barrier_by_ωB97M-V_kJ_per_mol": 72.2, "log10_of_the_rate_per_second_with_1_mol_per_L_of_etchant": {"ωB97M-V": 0.1, "PBE0-D3(BJ)": 0.3, "r²SCAN-D4": 0.3, "LC-ωPBE-D3(BJ)": -0.1, "CCSD(T)": -0.9, "ωB97M-V in C-PCM": -1.6}, "log10_of_the_dilute_rate_constant_from_the_separate_reactants_by_ωB97M-V_L_per_mol_s": 0.1}, {"celsius": 80, "barrier_by_ωB97M-V_kJ_per_mol": 82.6, "log10_of_the_rate_per_second_with_1_mol_per_L_of_etchant": {"ωB97M-V": 0.7, "PBE0-D3(BJ)": 0.9, "r²SCAN-D4": 0.9, "LC-ωPBE-D3(BJ)": 0.6, "CCSD(T)": -0.2, "ωB97M-V in C-PCM": -0.6}}, {"celsius": 160, "barrier_by_ωB97M-V_kJ_per_mol": 97.4, "log10_of_the_rate_per_second_with_1_mol_per_L_of_etchant": {"ωB97M-V": 1.2, "PBE0-D3(BJ)": 1.6, "r²SCAN-D4": 1.6, "LC-ωPBE-D3(BJ)": 1.3, "CCSD(T)": 0.6, "ωB97M-V in C-PCM": 0.5}}], "net_reaction": {"about": "That bond's reaction with the neutral reagent, between separate molecules in the continuum with no explicit water, each at 1 mol/L but for water, which is pure. Against eight measured equilibria, ωB97M-V's net reactions are 28 kJ/mol (109%) too favourable for the four in which HF replaces a borate's OH, and 6 (47%) off on average for the rest.", "smiles": "O + [SiH3]O[SiH3] >> O[SiH3] + O[SiH3]", "free_energy_at_25_C_kJ_per_mol": {"ωB97M-V": 6.2, "PBE0-D3(BJ)": 6.6, "r²SCAN-D4": 5.5, "LC-ωPBE-D3(BJ)": 7.9, "CCSD(T)": 8.7, "ωB97M-V in C-PCM": 7.0}, "energy_without_thermal_terms_by_ωB97M-V_kJ_per_mol": 16.9}, "other_saddles_or_held_points": {"about": "These are the structures' own B3LYP-D4 energies, with no thermal terms, above the reactants' complex. None is on the paths above.", "list": [{"between": ["the reactants' complex", "intermediate 2"], "is_a_saddle": true, "energy_kJ_per_mol": 73.3, "changing_bonds_ang": ["Si–O 1.88", "O–H 6.01"]}]}, "starts_in_the_search": 10502, "series": ["Si–OSiH₃, with OH or H on the centre, in which what changes is the number of H groups on the centre", "Si–OSiH₃, with OSiH₃ or H on the centre, in which what changes is the number of H groups on the centre", "SiH₃–OSiH₃ with each etchant"], "structures_ang": {"the separate cluster": ["Si -0.188 1.116 -1.108", "O 0.311 0.288 0.223", "Si 0.234 -1.075 1.139", "H 0.603 0.690 -2.288", "H -1.626 0.852 -1.357", "H 0.024 2.560 -0.858", "H 0.713 -0.742 2.499", "H -1.166 -1.562 1.203", "H 1.095 -2.128 0.547"], "the reactants' complex": ["Si 1.222 1.667 -0.448", "O 1.034 0.284 -1.350", "Si 1.940 -1.027 -1.826", "O -1.824 -0.663 0.916", "O 0.456 -1.748 1.458", "O -2.117 1.632 2.061", "O -1.753 -0.196 -1.600", "H -0.119 2.270 -0.291", "H 1.787 1.311 0.876", "H 2.132 2.602 -1.150", "H 2.915 -1.365 -0.763", "H 2.658 -0.694 -3.078", "H 1.004 -2.148 -2.056", "H -1.833 -0.500 -0.100", "H -0.919 -1.070 1.157", "H -1.910 0.242 1.383", "H 0.397 -2.382 2.191", "H 1.135 -1.111 1.732", "H -1.977 1.610 3.022", "H -1.484 2.289 1.728", "H -0.794 -0.030 -1.717", "H -1.950 -0.974 -2.146"], "held point 1": ["Si 2.486 1.588 -1.787", "O 1.168 0.771 -1.151", "Si 0.800 -0.858 -0.927", "O -1.976 0.856 1.497", "O -0.558 -3.667 0.345", "O -0.941 -1.727 2.330", "O -0.686 2.328 -0.073", "H 2.672 1.177 -3.197", "H 3.693 1.257 -0.995", "H 2.168 3.028 -1.689", "H -0.667 -0.911 -0.809", "H 1.284 -1.616 -2.103", "H 1.478 -1.314 0.304", "H -2.836 0.618 1.108", "H -1.281 2.676 -0.765", "H -2.191 1.329 2.320", "H -0.731 -2.970 1.019", "H -1.329 -3.639 -0.240", "H -1.248 -0.846 2.032", "H -0.069 -1.563 2.720", "H 0.014 1.757 -0.523", "H -1.251 1.724 0.585"], "intermediate 1": ["Si 2.327 1.261 -2.183", "O 1.077 0.697 -1.238", "Si 0.651 -0.891 -0.694", "O -1.580 1.051 1.759", "O -0.140 -3.022 0.118", "O -1.945 -1.858 1.828", "O -0.552 2.367 -0.156", "H 3.626 0.944 -1.543", "H 2.153 2.726 -2.297", "H 2.268 0.625 -3.520", "H 1.114 -0.848 0.704", "H -0.805 -0.846 -0.907", "H 1.426 -1.769 -1.592", "H -1.062 1.225 2.564", "H -1.245 2.612 -0.798", "H -2.475 1.372 1.964", "H 0.531 -3.525 0.605", "H -0.786 -2.717 0.802", "H -1.805 -0.889 1.814", "H -1.885 -2.104 2.764", "H 0.110 1.736 -0.627", "H -1.002 1.854 0.633"], "saddle 1": ["Si 2.300 1.214 -2.177", "O 1.001 0.751 -1.218", "Si 0.561 -0.923 -0.571", "O -1.582 0.921 1.807", "O -0.069 -2.732 0.125", "O -1.972 -1.913 1.759", "O -0.540 2.331 -0.232", "H 3.556 0.766 -1.534", "H 2.247 2.688 -2.276", "H 2.163 0.585 -3.510", "H 1.028 -0.624 0.794", "H -0.859 -0.748 -0.914", "H 1.469 -1.648 -1.477", "H -0.950 1.033 2.538", "H -1.244 2.565 -0.861", "H -2.405 1.320 2.135", "H 0.600 -3.286 0.563", "H -0.791 -2.553 0.805", "H -1.872 -0.935 1.813", "H -1.920 -2.223 2.677", "H 0.263 1.559 -0.776", "H -0.983 1.854 0.530"], "intermediate 2": ["Si 1.099 -0.912 3.167", "O 0.352 -0.439 1.726", "Si 1.094 0.375 0.184", "O -2.005 -0.959 1.180", "O 1.779 1.308 -1.431", "O -2.320 -0.340 -1.420", "O -0.345 1.046 -2.986", "H 0.058 -1.586 3.969", "H 2.212 -1.827 2.836", "H 1.610 0.299 3.844", "H -0.005 1.349 0.142", "H 2.357 0.682 0.877", "H 0.997 -0.877 -0.585", "H -0.684 -0.677 1.553", "H 1.073 1.278 -2.145", "H -2.561 -1.113 -1.953", "H -2.624 -0.401 1.678", "H 2.605 0.980 -1.827", "H -1.627 0.122 -1.940", "H -2.137 -0.726 0.218", "H -0.197 0.533 -3.798", "H -0.731 1.884 -3.290"], "saddle 2": ["Si 1.913 0.785 2.855", "O 1.125 0.688 1.384", "Si 0.927 -0.940 -0.105", "O -1.084 1.934 0.578", "O -1.147 -1.442 -2.861", "O -2.341 0.483 -1.551", "O 0.689 -2.108 -1.438", "H 2.222 2.203 3.151", "H 3.149 -0.009 2.700", "H 1.069 0.220 3.935", "H 0.854 0.222 -1.000", "H 2.240 -1.381 0.394", "H -0.243 -1.289 0.719", "H -1.752 2.054 1.273", "H 0.323 1.256 1.198", "H -0.911 2.831 0.246", "H -0.813 -1.080 -3.700", "H -1.613 -0.683 -2.375", "H -1.873 0.952 -0.824", "H -3.175 0.178 -1.160", "H -0.221 -1.817 -2.189", "H 0.661 -3.058 -1.231"], "the products' complex": ["Si -0.426 -0.668 -2.938", "O -0.070 -0.515 -1.322", "Si -0.650 3.087 -0.399", "O 0.651 -2.610 0.205", "O -0.019 0.780 2.619", "O -0.386 1.571 0.239", "O 1.430 -1.226 2.426", "H -1.572 -1.588 -3.143", "H 0.747 -1.179 -3.689", "H -0.775 0.696 -3.395", "H -0.710 4.006 0.758", "H -1.928 3.115 -1.151", "H 0.460 3.464 -1.307", "H 1.365 -3.143 -0.184", "H 0.192 -1.312 -0.788", "H -0.077 -3.235 0.356", "H -0.878 0.538 3.008", "H -0.194 1.126 1.660", "H 0.583 -0.103 2.554", "H -0.272 0.781 -0.369", "H 1.150 -1.783 1.655", "H 1.379 -1.801 3.206"]}, "run_times": ["search by a learned potential (OrbMol-v2) plus a model of solvation, 2 runs (13 to 22 atoms): 310 to 1,376 s each on 16 vCPUs (AMD EPYC).", "convergence of saddles, with the descents to their ends, by B3LYP-D4 in C-PCM water, in PySCF, 4 runs (22 atoms): 399 to 869 s each on 8 vCPUs (AMD EPYC, Intel Xeon).", "relaxation of the lowest candidates by B3LYP-D4 in C-PCM water, in PySCF, 5 runs (22 atoms): 32 to 349 s each on 8 vCPUs (AMD EPYC).", "vibrations by B3LYP-D4 in C-PCM water, in PySCF, 7 runs (22 atoms): 235 to 379 s each on 16 vCPUs (AMD EPYC, Intel Xeon).", "search by a learned potential (OrbMol-v2) plus a model of solvation, 3 runs (3 to 9 atoms): 10 to 188 s each on 4 vCPUs (AMD EPYC, Intel Xeon).", "relaxation of the lowest candidates by B3LYP-D4 in C-PCM water, in PySCF, 4 runs (3 to 13 atoms): 17 to 113 s each on 4 vCPUs (AMD EPYC).", "vibrations by B3LYP-D4 in C-PCM water, in PySCF, 4 runs (3 to 13 atoms): 7 to 149 s each on 4 vCPUs (AMD EPYC, Intel Xeon).", "def2-TZVPD single points in PySCF, in four functionals in SMD water, and in ωB97M-V also in C-PCM and a vacuum, 11 runs (3 to 22 atoms): 18 to 382 s each on 4 vCPUs (AMD EPYC, Intel Xeon)."]}